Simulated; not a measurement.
{"formula": "K3Pu2SbTe6", "space_group": "C2/m", "property": "relaxed structure and formation energy", "method": {"name": "r²SCAN+rVV10", "program": "dft", "known_error": "On compounds of Pa to Cm in our tests, with or without rVV10, it missed over 50 measured formation enthalpies by 0.07 to 0.08 eV per atom and 147 volumes by 2.2% on average."}, "notes": ["A learned potential took the relaxation's first steps, and DFT finished it. No distortion of lower symmetry was looked for, except any that an order of spins or orbitals brings, so the crystal may be unstable against one.", "The values with spin–orbit coupling rest on a further run, with no atom moved and the spins started along c. All the others leave it out. With Pa to Cm we haven't tested the coupling's effect on the formation energy against measurement, and it can differ much between functionals and between programs.", "The hull is built from a list of measured and predicted phases of these elements, in the same method. Most of those were relaxed by a learned potential and then loosely by DFT, which in a few left the potential's cell as it was.", "In our tests the cohesive energies of Th to Cm missed by up to 1 eV per atom.", "The density takes Pu's mass number as 244.", "A label such as K1 counts that element's sites, in the structure's order.", "The formation energy is relative to bcc K, distorted δ-Pu (not its usual form, antiferromagnetic in r²SCAN+rVV10, unlike the real metal), rhombohedral Sb and trigonal Te.", "Our list of phases has no other structure of this formula, so none was compared.", "A partly filled 5f shell has several states in r²SCAN, and a calculation can end in one that is up to 0.1 eV per atom above the lowest, with another gap and another ranking of the magnetic orders.", "The moments on plutonium are the spins alone, without the orbital moment, which opposes the spin and is usually as large or larger. The real moments on plutonium, and their order, may be quite different, or they may vanish. With five 5f electrons plutonium's real moment is about 1 μB at most, and with six it is zero, so a larger spin here doesn't mean a larger real moment.", "Plutonium has no stable isotope, so this crystal is radioactive.", "Its gap is called direct or indirect in the zone of the magnetic cell, which is twice as large as the crystal's primitive cell and folds its bands.", "With moments on an open 5f shell, the gap in r²SCAN+rVV10 was typically one to two thirds of HSE06's in our tests, both without spin–orbit coupling, which may narrow them.", "r²SCAN+rVV10 can choose the wrong magnetic order, or give one to a crystal that really has none."], "caution": "Some of these results are doubtful; see the notes after them.", "values": {"formation_energy_eV_per_atom": -1.171, "energy_above_hull_meV_per_atom": 4, "cohesive_energy_eV_per_atom": 3.5, "band_gap_eV": 0.74, "gap_is_direct": true, "least_direct_gap_eV": 0.74, "density_g_per_cm3": 5.71, "volume_Å3_per_atom": 36.21, "magnetic_order": "antiferromagnetic", "kind_of_order_is_decided_in_this_method": true, "net_moment_μB_per_formula_unit": 0.0, "formation_energy_with_spin_orbit_eV_per_atom": -1.149, "band_gap_with_spin_orbit_eV": 0.7, "dimensions_of_bonding": 3, "is_polar": false, "nearest_neighbours_Å": {"Sb–Te": 3.09, "Pu–Te": 3.15, "K–Te": 3.49}, "neighbours": {"K1": "6 Te (4 at 3.49 and 2 at 3.56 Å) [KTe₆ octahedron, angles 80 to 100°]", "K2": "6 Te (4 at 3.49 and 2 at 3.53 Å) [KTe₆ octahedron, angles 80 to 99°]", "Pu": "6 Te (4 at 3.15 and 2 at 3.17 Å) [PuTe₆ octahedron, angles 85 to 94°]", "Sb": "6 Te (2 at 3.09 and 4 at 3.10 Å) [SbTe₆ octahedron]", "Te1": "1 Sb at 3.09 Å, 2 Pu at 3.15 Å and 3 K (2 at 3.49 and 1 at 3.56 Å)", "Te2": "1 Sb at 3.10 Å, 2 Pu at 3.15 and 3.17 Å and 3 K (2 at 3.49 and 1 at 3.53 Å)"}, "lowest_mixture_of_other_formulas": [{"formula": "KPuTe2", "space_group": "R-3m", "share_of_atoms": 0.667, "formation_energy_eV_per_atom": -1.457, "structure_is_from": "Alexandria"}, {"formula": "KSbTe2", "space_group": "R-3m", "share_of_atoms": 0.333, "formation_energy_eV_per_atom": -0.611, "structure_is_by_analogy": true}], "energy_above_that_mixture_meV_per_atom": 4}, "structure": {"cell": {"a": 7.937, "b": 13.633, "c": 8.452, "beta": 108.15}, "sites": [["K", "2a", 0, 0, 0], ["K", "4g", 0, 0.3327, 0], ["Pu", "4h", 0, 0.1667, 0.5], ["Sb", "2d", 0, 0.5, 0.5], ["Te", "4i", 0.2438, 0, 0.7109], ["Te", "8j", 0.2338, 0.3361, 0.7122]], "relaxed_in": "r²SCAN+rVV10", "before_relaxation": {"source": "a calculated one from the Alexandria database", "space_group": "C2/m", "cell": {"a": 7.918, "b": 13.713, "c": 8.593, "beta": 107.87}, "sites": [["K", "2a", 0, 0, 0], ["K", "4g", 0, 0.3339, 0], ["Pu", "4h", 0, 0.1668, 0.5], ["Sb", "2d", 0, 0.5, 0.5], ["Te", "4i", 0.2375, 0, 0.707], ["Te", "8j", 0.2348, 0.3343, 0.7073]]}}, "notes_on_the_results": {"notes": ["Through its 6 Te, Pu shares edges with 3 Pu and 3 Sb. Through its 6 Te, Sb shares edges with 6 Pu. That count leaves out K.", "Spin–orbit coupling changes the gap by at most a third, and on average narrows the direct gaps by under a third of the least one, so the bands are taken not to be inverted by it. Its band edges weren't searched for again with spin–orbit coupling, so its gap with that may be too wide."]}, "run_times": {"relaxation_and_ground_state": ["The learned potential PET-OMat, first guess at the structure, which DFT may not use (12 atoms): 9 s on 4 vCPUs (AMD EPYC).", "r²SCAN+rVV10 single point, 4 runs (12 atoms, spin-polarised): from 4.1 min (32 k-points, light settings) to 13 min (3×3×3 k-mesh) on 4 vCPUs (Intel Xeon), summing to 27 min.", "r²SCAN+rVV10 single point, 16 runs (spin-polarised): from 31 s (24 atoms, 16 k-points, light settings) to 31 min (24 atoms, 48 k-points) on 16 vCPUs, summing to 74 min.", "r²SCAN+rVV10 relaxation, 4 runs (spin-polarised): from 1.7 min (12 atoms, 100 k-points, 2 steps) to 9.9 min (24 atoms, 24 k-points, 6 steps) on 16 vCPUs, summing to 25 min.", "r²SCAN+rVV10 relaxation, 5 runs (24 atoms, spin-polarised): from 6.6 min (48 k-points, 2 steps) to 24 min (24 k-points, 5 steps) on 32 vCPUs (Intel Xeon), summing to 82 min.", "r²SCAN+rVV10 relaxation, with its SCF unconverged, 2 runs (24 atoms, spin-polarised): 10 min (24 k-points) and 13 min (48 k-points) on 16 vCPUs (Intel Xeon).", "r²SCAN+rVV10 single point with band energies, 3 runs (24 atoms, spin-polarised): from 14 min (18 k-points, bands at 13 k-points) to 34 min (48 k-points, bands at 14 k-points) on 16 vCPUs (Intel Xeon), summing to 80 min.", "r²SCAN+rVV10+SOC single point with band energies (24 atoms, 18 k-points, bands at 13 k-points): 53 min on 16 vCPUs (Intel Xeon).", "Together these used 114 vCPU-hours."]}}